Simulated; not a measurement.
{"formula": "C8H20N2O2S", "space_group": "C2/c", "property": "spin–orbit splittings at the band edges", "method": {"name": "r²SCAN with spin–orbit coupling", "program": "dft", "known_error": "In our tests on 11 semiconductors with no atom heavier than tellurium, r²SCAN's split-off energies were typically 5% under the measured ones (in Carrier and Wei, arXiv:cond-mat/0403409), while its gaps are usually too narrow, and its spin splittings have had only one test against measurement (Sakano et al., arXiv:1205.3005)."}, "notes": ["The bands, and so the gap, were made self-consistent with spin–orbit coupling, with no atom moved.", "The crystal has an inversion, which with time reversal keeps every level twofold, so no band's spins are split.", "Coordinates of k are in the reciprocal axes of the conventional cell.", "The remaining notes are on the crystal's structure and ground state.", "In a crystal of molecules, the gap in r²SCAN+rVV10 was typically 35 to 45% narrower than by G₀W₀ in our tests."], "structure": {"cell": {"a": 8.045, "b": 6.296, "c": 21.924, "beta": 100.8}, "sites": [["C", "8f", 0.0059, 0.2376, 0.3306], ["C", "8f", 0.0281, 0.0342, 0.9148], ["C", "8f", 0.0582, 0.3535, 0.4419], ["C", "8f", 0.0904, 0.1812, 0.3969], ["H", "8f", 0.0007, 0.0974, 0.3006], ["H", "8f", 0.0775, 0.3635, 0.0575], ["H", "8f", 0.049, 0.1579, 0.8821], ["H", "8f", 0.1076, 0.0284, 0.5849], ["H", "8f", 0.0996, 0.5091, 0.4287], ["H", "8f", 0.1242, 0.2903, 0.1704], ["H", "8f", 0.0927, 0.0803, 0.9613], ["H", "8f", 0.1227, 0.3194, 0.4893], ["H", "8f", 0.2114, 0.3596, 0.2968], ["H", "8f", 0.227, 0.1692, 0.3975], ["O", "8f", 0.1313, 0.3293, 0.7277], ["N", "8f", 0.0993, 0.4108, 0.3069], ["S", "4e", 0, 0.5558, 0.25]], "relaxed_in": "r²SCAN+rVV10", "starting_structure": "a measured one from the Crystallography Open Database"}, "values": {"r²SCAN_gap_without_the_coupling_eV": 5.92, "r²SCAN_gap_with_the_coupling_eV": 5.92, "valence_top_at": "near k = (0, 0.22, 0)", "conduction_bottom_at": "Γ", "valence_spin_splitting_meV": 0, "valence_spin_splitting_coefficient_α_eV_Å": 0, "conduction_spin_splitting_meV": 0, "conduction_spin_splitting_coefficient_α_eV_Å": 0}, "ground_state": {"method": "r²SCAN+rVV10", "program": "dft", "energy_above_hull_meV_per_atom": 117, "magnetic_order": "none"}, "notes_on_the_results": {"notes": ["Without the coupling, neither edge is a threefold level that lies clear of the other bands, so no split-off energy is given.", "The remaining notes are on the crystal's structure and ground state.", "Its volume ends 10% smaller than in the measured structure from which it began. The calculation leaves out thermal and zero-point expansion."]}, "run_times": {"this_property": ["r²SCAN single point, 2 runs (66 atoms): 9 s (21 k-points) and 42 s (90 k-points) on 16 vCPUs (Intel Xeon).", "r²SCAN single point with band energies, 2 runs (66 atoms, 21 k-points): 11 s (bands at 24 k-points) and 25 s (bands at 65 k-points) on 16 vCPUs (Intel Xeon).", "r²SCAN+SOC single point with band energies (66 atoms, 21 k-points, with a search for the band edges over many further k-points): 50 s on 16 vCPUs (Intel Xeon).", "Together these used 37 vCPU-minutes."]}}